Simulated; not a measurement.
{"series": "Oxygen vacancies in amorphous Sn–Zn oxide (Sn:Zn = 1:2)", "what_changes": "the site, named by the metals about the O that was taken out", "about": "These values are gathered from the members' own records, and the series may have further members that aren't given here. A pair of members is compared in the methods that have both. The methods disagree on it if two put it in opposite orders, each by more than any stated margin, and it's otherwise too close to tell if one is within that margin. Signs are counted likewise. A percentage is null where the mean size is within the margin. Agreement between methods doesn't show that they're right.", "quantities": [{"quantity": "the level (+2/0) from the conduction edge, in eV"}, {"quantity": "the level (+2/0) from the conduction edge once each charge has made the most downhill of its lowest few hops, if any, in eV"}, {"quantity": "the level (+2/0) from the conduction edge with both charges at the chosen site, before any settling elsewhere, in eV"}, {"quantity": "the formation energy at charge +2, in eV"}, {"quantity": "the formation energy at charge 0, in eV"}, {"quantity": "the barrier of the lowest hop found at charge 0 (the vacancy moves), in eV", "methods_and_checks": ["Plane-wave PAW DFT, in periodic amorphous cells of 52 to 72 metal atoms that a learned potential quenched and r²SCAN relaxed. r²SCAN found the structures, and the hybrids are single points there. DD-PBE0 has 1/ε∞ of exact exchange, and HISS is a double range-separated hybrid. \"HSE06, relaxed\" is no single point, but has each structure converged again in HSE06. At each charge DFT relaxed starting structures about the site, and for a full shell that stayed there a learned potential proposed more. The lowest form at the site was taken, which needn't be the lowest in the cell. Where hops were searched, it then settled, step by step, into any lower minimum that it reaches with its electrons kept, either over less than 0.2 eV or, if that minimum is no hop away, by a way no higher than its lowest hop. Values are for the settled form unless they say otherwise. A vacancy lies at that O site of the perfect film which is left over when all O are matched to those by the least movement, so it can move while trapped electrons stay on some of the same metals. An ionised one often settles at another site, and its main level then includes that move. Annealing, which wasn't done, would let an ionised one find lower sites and the glass close up further about it, and so raise its levels. Where no other start held two electrons, some moved metals or an O by 1 to 3 Å to make room for them, and how fast such a form arises is unknown. A hop moves an O or H by over 1.5 Å to another site, or changes what an H is bonded to. It keeps any trapped electrons at every minimum and saddle on its way, and in r²SCAN has a barrier back of at least 0.15 eV. Its barrier is r²SCAN's highest saddle over the start, with no zero-point energy or correction for images. Where it has several, those within 0.1 eV of that one were tested too, and some lower ones, as where its prefactor is large. Its rate adds the waiting time over any of them that lengthens the wait by a quarter or more in some method. An untested one may still be the slowest. A rate is along that one way, and counts no time in any minimum but the start. A hop's end may fall further. A single hop may be undone, so these aren't the activation energies of diffusion. A hop is a site's lowest of its sort in r²SCAN, even where the defect would sooner ionise. A site has no value where none of that sort was converged, and may have none where its search suggests a lower one, so those that have one needn't be typical. Nor has it one in a method in which the hop is shallow, with a filled level at its start or a counted saddle over the conduction edge or within 0.3 eV of it. A random sample of defects was repeated, across some tens of amorphous oxides of In or Sn with various other cations. Against the RPA at the same structures, 227 barriers differed by 14% of their mean in r²SCAN, 8% in HSE06, 7% in DD-PBE0 and 18% in HISS (root mean squares). On average r²SCAN's were 7% lower, and HISS's 7% higher. The following tests are of the same methods in amorphous In–Ga–Zn oxides, and not in this film. Converged again in cells eight times as large, in r²SCAN at the lower cutoff, 61 barriers moved by 0.10 eV (root mean square; 12% of their mean), and most where the defect rearranges the film widely. Nine more had saddles whose filled level lay over r²SCAN's conduction edge or within 0.3 eV of it, and at least four of those ionised. Even with their electrons kept at the defect, the nine fell by 25% on average (17% in HSE06 at those structures), and two by over 75%. Nothing that this method gives for defects in this film has been checked against measurements. Against six measured amorphous oxides with Sn or Mg, HSE06's gaps were on average 31% too narrow, and HISS's and DD-PBE0's 12 and 15% off (root mean squares). What follows is of the same method in oxides of In, Ga and Zn alone. We found no measured barrier or rate that is known to be this defect's, so these values are unchecked. Models of films' anneals and transistors' drift that were built on like calculations have missed their tests against measurements."], "members": [{"member": "cell 1, site 117 (Sn2Zn2)", "note": "In r²SCAN it would probably ionise first.", "HSE06": 1.78, "DD-PBE0": 1.81, "HISS": 1.95, "HSE06, relaxed": 1.77}, {"member": "cell 1, site 118 (Sn2Zn)", "note": "In r²SCAN it would probably ionise first.", "HSE06": 1.99, "DD-PBE0": 2.07, "HISS": 2.39}, {"member": "cell 1, site 134 (Sn2Zn2)", "note": "In r²SCAN it would probably ionise first.", "HSE06": 1.42, "DD-PBE0": 1.47, "HISS": 1.6, "HSE06, relaxed": 1.38}, {"member": "cell 1, site 77 (Sn2Zn)", "note": "In r²SCAN it would probably ionise first.", "DD-PBE0": 1.67, "HSE06, relaxed": 1.47}, {"member": "cell 2, site 151 (Sn2Zn)", "note": "Its defect led to a lower form of the cell. In r²SCAN it would probably ionise first.", "r²SCAN": 1.5, "HSE06, relaxed": 1.42}, {"member": "cell 2, site 92 (Sn3Zn)", "note": "Its own metals are Sn2Zn2. In r²SCAN it would probably ionise first.", "DD-PBE0": 1.01}, {"member": "cell 3, site 103 (Sn2Zn)", "note": "In r²SCAN it would probably ionise first.", "HSE06": 1.68, "DD-PBE0": 1.81, "HISS": 2.33, "HSE06, relaxed": 1.68}, {"member": "cell 3, site 112 (SnZn2)", "note": "In r²SCAN it would probably ionise first.", "HSE06": 1.69, "DD-PBE0": 1.73, "HISS": 1.86}, {"member": "cell 3, site 153 (SnZn2)", "note": "In r²SCAN it would probably ionise first.", "r²SCAN": 0.69, "HSE06": 0.72, "DD-PBE0": 0.74, "HISS": 0.73, "HSE06, relaxed": 0.69}, {"member": "cell 3, site 86 (SnZn2)", "note": "In r²SCAN it would probably ionise first.", "DD-PBE0": 1.85}, {"member": "cell 4, site 138 (SnZn3)", "note": "In r²SCAN it would probably ionise first.", "DD-PBE0": 1.71}, {"member": "cell 4, site 98 (Sn2Zn)", "note": "In r²SCAN it would probably ionise first.", "HSE06": 1.21, "DD-PBE0": 1.26, "HISS": 1.43, "HSE06, relaxed": 1.2}, {"member": "cell 5, site 130 (Sn2Zn)", "HSE06": 1.67, "DD-PBE0": 1.76, "HISS": 2.1, "HSE06, relaxed": 1.67}, {"member": "cell 5, site 136 (Zn4)", "note": "In r²SCAN it would probably ionise first.", "DD-PBE0": 1.67}, {"member": "cell 6, site 121 (SnZn3)", "HSE06": 1.35, "DD-PBE0": 1.42, "HSE06, relaxed": 1.3}, {"member": "cell 6, site 147 (SnZn3)", "HSE06": 0.81, "DD-PBE0": 0.84, "HISS": 0.94, "HSE06, relaxed": 0.8}, {"member": "cell 6, site 70 (SnZn3)", "note": "In r²SCAN it would probably ionise first.", "r²SCAN": 1.43, "HSE06": 1.46, "DD-PBE0": 1.49, "HISS": 1.61, "HSE06, relaxed": 1.45}, {"member": "cell 6, site 82 (Sn2Zn2)", "note": "In r²SCAN it would probably ionise first.", "r²SCAN": 0.7, "DD-PBE0": 0.58, "HISS": 0.39, "HSE06, relaxed": 0.6}]}, {"quantity": "the barrier of the lowest hop found at charge +2 (the vacancy moves), in eV", "methods_and_checks": ["Plane-wave PAW DFT, in periodic amorphous cells of 52 to 72 metal atoms that a learned potential quenched and r²SCAN relaxed. r²SCAN found the structures, and the hybrids are single points there. DD-PBE0 has 1/ε∞ of exact exchange, and HISS is a double range-separated hybrid. \"HSE06, relaxed\" is no single point, but has each structure converged again in HSE06. At each charge DFT relaxed starting structures about the site, and for a full shell that stayed there a learned potential proposed more. The lowest form at the site was taken, which needn't be the lowest in the cell. Where hops were searched, it then settled, step by step, into any lower minimum that it reaches with its electrons kept, either over less than 0.2 eV or, if that minimum is no hop away, by a way no higher than its lowest hop. Values are for the settled form unless they say otherwise. A vacancy lies at that O site of the perfect film which is left over when all O are matched to those by the least movement, so it can move while trapped electrons stay on some of the same metals. An ionised one often settles at another site, and its main level then includes that move. Annealing, which wasn't done, would let an ionised one find lower sites and the glass close up further about it, and so raise its levels. Where no other start held two electrons, some moved metals or an O by 1 to 3 Å to make room for them, and how fast such a form arises is unknown. A hop moves an O or H by over 1.5 Å to another site, or changes what an H is bonded to. It keeps any trapped electrons at every minimum and saddle on its way, and in r²SCAN has a barrier back of at least 0.15 eV. Its barrier is r²SCAN's highest saddle over the start, with no zero-point energy or correction for images. Where it has several, those within 0.1 eV of that one were tested too, and some lower ones, as where its prefactor is large. Its rate adds the waiting time over any of them that lengthens the wait by a quarter or more in some method. An untested one may still be the slowest. A rate is along that one way, and counts no time in any minimum but the start. A hop's end may fall further. A single hop may be undone, so these aren't the activation energies of diffusion. A hop is a site's lowest of its sort in r²SCAN, even where the defect would sooner ionise. A site has no value where none of that sort was converged, and may have none where its search suggests a lower one, so those that have one needn't be typical. Nor has it one in a method in which the hop is shallow, with a filled level at its start or a counted saddle over the conduction edge or within 0.3 eV of it. A random sample of defects was repeated, across some tens of amorphous oxides of In or Sn with various other cations. Against the RPA at the same structures, 227 barriers differed by 14% of their mean in r²SCAN, 8% in HSE06, 7% in DD-PBE0 and 18% in HISS (root mean squares). On average r²SCAN's were 7% lower, and HISS's 7% higher. The following tests are of the same methods in amorphous In–Ga–Zn oxides, and not in this film. Converged again in cells eight times as large, in r²SCAN at the lower cutoff, 61 barriers moved by 0.10 eV (root mean square; 12% of their mean), and most where the defect rearranges the film widely. Nine more had saddles whose filled level lay over r²SCAN's conduction edge or within 0.3 eV of it, and at least four of those ionised. Even with their electrons kept at the defect, the nine fell by 25% on average (17% in HSE06 at those structures), and two by over 75%. Nothing that this method gives for defects in this film has been checked against measurements. Against six measured amorphous oxides with Sn or Mg, HSE06's gaps were on average 31% too narrow, and HISS's and DD-PBE0's 12 and 15% off (root mean squares). What follows is of the same method in oxides of In, Ga and Zn alone. We found no measured barrier or rate that is known to be this defect's, so these values are unchecked. Models of films' anneals and transistors' drift that were built on like calculations have missed their tests against measurements."], "members": [{"member": "cell 1, site 118 (Sn2Zn)", "note": "Its own metals are Sn2Zn2.", "r²SCAN": 0.99, "HSE06": 1.02, "DD-PBE0": 1.04, "HISS": 1.16, "HSE06, relaxed": 1.01}, {"member": "cell 1, site 134 (Sn2Zn2)", "r²SCAN": 0.72, "HSE06": 0.6, "DD-PBE0": 0.59, "HISS": 0.58}, {"member": "cell 1, site 77 (Sn2Zn)", "note": "Its own metals are SnZn2.", "r²SCAN": 1.55, "HSE06": 1.71, "DD-PBE0": 1.74, "HISS": 1.88, "HSE06, relaxed": 1.72}, {"member": "cell 2, site 138 (SnZn3)", "note": "Its own metals are Sn2. Its defect led to a lower form of the cell.", "r²SCAN": 0.62, "HSE06": 0.65, "DD-PBE0": 0.66, "HISS": 0.79, "HSE06, relaxed": 0.65}, {"member": "cell 2, site 151 (Sn2Zn)", "note": "Its own metals are Zn4. Its defect led to a lower form of the cell.", "r²SCAN": 0.76, "HSE06": 0.81, "DD-PBE0": 0.81, "HISS": 0.81, "HSE06, relaxed": 0.81}, {"member": "cell 2, site 81 (Sn2Zn2)", "note": "Its own metals are SnZn3.", "r²SCAN": 0.46, "HSE06": 0.4, "DD-PBE0": 0.39, "HISS": 0.33, "HSE06, relaxed": 0.4}, {"member": "cell 2, site 92 (Sn3Zn)", "r²SCAN": 0.28, "DD-PBE0": 0.25, "HISS": 0.22, "HSE06, relaxed": 0.28}, {"member": "cell 3, site 103 (Sn2Zn)", "note": "Its own metals are Sn3.", "HSE06": 0.46, "DD-PBE0": 0.48, "HISS": 0.62, "HSE06, relaxed": 0.45}, {"member": "cell 3, site 112 (SnZn2)", "r²SCAN": 0.27, "HSE06": 0.3, "HSE06, relaxed": 0.29}, {"member": "cell 3, site 153 (SnZn2)", "r²SCAN": 0.42, "HSE06": 0.5, "DD-PBE0": 0.52, "HISS": 0.58}, {"member": "cell 3, site 86 (SnZn2)", "HSE06": 0.28, "DD-PBE0": 0.29, "HISS": 0.33, "HSE06, relaxed": 0.28}, {"member": "cell 4, site 106 (SnZn2)", "HSE06": 0.39, "DD-PBE0": 0.4, "HISS": 0.47, "HSE06, relaxed": 0.38}, {"member": "cell 4, site 112 (SnZn3)", "note": "Its defect led to a lower form of the cell.", "r²SCAN": 0.28, "HSE06": 0.31, "HISS": 0.5, "HSE06, relaxed": 0.33}, {"member": "cell 4, site 98 (Sn2Zn)", "note": "Its own metals are SnZn2.", "r²SCAN": 0.87, "HSE06": 0.94, "DD-PBE0": 0.95, "HISS": 1.05}, {"member": "cell 5, site 129 (Sn2Zn)", "HSE06": 0.36, "DD-PBE0": 0.38, "HISS": 0.54, "HSE06, relaxed": 0.35}, {"member": "cell 5, site 130 (Sn2Zn)", "r²SCAN": 0.38, "HSE06": 0.45, "DD-PBE0": 0.47, "HISS": 0.54, "HSE06, relaxed": 0.45}, {"member": "cell 5, site 136 (Zn4)", "r²SCAN": 0.44, "HSE06": 0.38, "DD-PBE0": 0.38, "HISS": 0.33, "HSE06, relaxed": 0.38}, {"member": "cell 5, site 95 (SnZn2)", "r²SCAN": 0.62, "HSE06": 0.67, "DD-PBE0": 0.69, "HISS": 0.74, "HSE06, relaxed": 0.65}, {"member": "cell 6, site 121 (SnZn3)", "HSE06": 0.33, "DD-PBE0": 0.33}, {"member": "cell 6, site 147 (SnZn3)", "HSE06": 0.44, "DD-PBE0": 0.44, "HISS": 0.49, "HSE06, relaxed": 0.45}, {"member": "cell 6, site 70 (SnZn3)", "r²SCAN": 0.27, "DD-PBE0": 0.33, "HISS": 0.41, "HSE06, relaxed": 0.28}, {"member": "cell 6, site 82 (Sn2Zn2)", "HSE06, relaxed": 0.25}]}, {"quantity": "the barrier of the lowest hop found at charge 0 (the O about it rearrange, while its electrons stay on the same metal), in eV", "methods_and_checks": ["Plane-wave PAW DFT, in periodic amorphous cells of 52 to 72 metal atoms that a learned potential quenched and r²SCAN relaxed. r²SCAN found the structures, and the hybrids are single points there. DD-PBE0 has 1/ε∞ of exact exchange, and HISS is a double range-separated hybrid. \"HSE06, relaxed\" is no single point, but has each structure converged again in HSE06. At each charge DFT relaxed starting structures about the site, and for a full shell that stayed there a learned potential proposed more. The lowest form at the site was taken, which needn't be the lowest in the cell. Where hops were searched, it then settled, step by step, into any lower minimum that it reaches with its electrons kept, either over less than 0.2 eV or, if that minimum is no hop away, by a way no higher than its lowest hop. Values are for the settled form unless they say otherwise. A vacancy lies at that O site of the perfect film which is left over when all O are matched to those by the least movement, so it can move while trapped electrons stay on some of the same metals. An ionised one often settles at another site, and its main level then includes that move. Annealing, which wasn't done, would let an ionised one find lower sites and the glass close up further about it, and so raise its levels. Where no other start held two electrons, some moved metals or an O by 1 to 3 Å to make room for them, and how fast such a form arises is unknown. A hop moves an O or H by over 1.5 Å to another site, or changes what an H is bonded to. It keeps any trapped electrons at every minimum and saddle on its way, and in r²SCAN has a barrier back of at least 0.15 eV. Its barrier is r²SCAN's highest saddle over the start, with no zero-point energy or correction for images. Where it has several, those within 0.1 eV of that one were tested too, and some lower ones, as where its prefactor is large. Its rate adds the waiting time over any of them that lengthens the wait by a quarter or more in some method. An untested one may still be the slowest. A rate is along that one way, and counts no time in any minimum but the start. A hop's end may fall further. A single hop may be undone, so these aren't the activation energies of diffusion. A hop is a site's lowest of its sort in r²SCAN, even where the defect would sooner ionise. A site has no value where none of that sort was converged, and may have none where its search suggests a lower one, so those that have one needn't be typical. Nor has it one in a method in which the hop is shallow, with a filled level at its start or a counted saddle over the conduction edge or within 0.3 eV of it. A random sample of defects was repeated, across some tens of amorphous oxides of In or Sn with various other cations. Against the RPA at the same structures, 227 barriers differed by 14% of their mean in r²SCAN, 8% in HSE06, 7% in DD-PBE0 and 18% in HISS (root mean squares). On average r²SCAN's were 7% lower, and HISS's 7% higher. The following tests are of the same methods in amorphous In–Ga–Zn oxides, and not in this film. Converged again in cells eight times as large, in r²SCAN at the lower cutoff, 61 barriers moved by 0.10 eV (root mean square; 12% of their mean), and most where the defect rearranges the film widely. Nine more had saddles whose filled level lay over r²SCAN's conduction edge or within 0.3 eV of it, and at least four of those ionised. Even with their electrons kept at the defect, the nine fell by 25% on average (17% in HSE06 at those structures), and two by over 75%. Nothing that this method gives for defects in this film has been checked against measurements. Against six measured amorphous oxides with Sn or Mg, HSE06's gaps were on average 31% too narrow, and HISS's and DD-PBE0's 12 and 15% off (root mean squares). What follows is of the same method in oxides of In, Ga and Zn alone. We found no measured barrier or rate that is known to be this defect's, so these values are unchecked. Models of films' anneals and transistors' drift that were built on like calculations have missed their tests against measurements."], "members": [{"member": "cell 5, site 129 (Sn2Zn)", "note": "Its own metals are SnZn3.", "DD-PBE0": 1.76, "HISS": 1.98, "HSE06, relaxed": 1.55}, {"member": "cell 5, site 95 (SnZn2)", "note": "In r²SCAN it would probably ionise first.", "HSE06": 1.3, "DD-PBE0": 1.32, "HSE06, relaxed": 1.29}]}]}